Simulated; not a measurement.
{"formula": "Zr3Ni4Bi2Sb2", "space_group": "I-42m", "property": "band gap under pressure", "method": {"name": "r²SCAN, from cells of slightly less and more volume with the shape and atoms relaxed, at 0 K", "program": "dft", "known_error": "In our tests of r²SCAN on nine mostly stiff crystals without moments, the gap's dE/d ln V was on average 1.0 eV from the measured one and its dE/dP 7 meV per GPa, though a soft crystal's error per GPa can be many times that."}, "notes": ["The slopes leave out spin–orbit coupling, which can change them.", "The remaining notes are on the crystal's structure and ground state.", "Without spin–orbit coupling, the gap in r²SCAN of a compound of Pb, Bi or Po can be far wider than the real one, as it is in PbTe and Bi₂Te₃."], "caution": "Some of these results are doubtful; see the notes after them.", "structure": {"cell": {"a": 6.12, "c": 12.205}, "sites": [["Zr", "2a", 0, 0, 0], ["Zr", "4d", 0, 0.5, 0.25], ["Ni", "8i", 0.2379, 0.2379, 0.1334], ["Bi", "4c", 0, 0.5, 0], ["Sb", "4e", 0, 0, 0.2619]], "relaxed_in": "r²SCAN", "starting_structure": "a calculated one from the Open Quantum Materials Database"}, "values": {"gap_slope_with_pressure_meV_per_GPa": 10.0, "gap_slope_with_log_volume_eV": -1.1, "least_direct_gap_slope_with_log_volume_eV": -0.95, "hydrostatic_bulk_modulus_GPa": 110}, "ground_state": {"method": "r²SCAN", "program": "dft", "energy_above_hull_meV_per_atom": 0, "band_gap_eV": 0.58, "band_gap_with_spin_orbit_eV": 0.57, "magnetic_order": "none"}, "notes_on_the_results": {"notes": ["With 2% less and more volume (steps of 0.02 in ln V), and the shape and atoms relaxed, the pressure changes by +2.30 and −2.10 GPa, which is a bulk modulus of 110 GPa. Each 1% of volume changes a by 0.32% and c by 0.35%.", "The r²SCAN gap changes by +22 meV when squeezed and by −22 meV when stretched, so dE/d ln V is −1.10 eV and dE/dP is 10.0 meV per GPa.", "The least direct gap changes by +19 meV when squeezed and by −19 meV when stretched, so its dE/d ln V is −0.95 eV and its dE/dP is 8.6 meV per GPa.", "A slope of under 1 eV in the volume is within the method's error, so even its sign is unsure."]}, "run_times": {"this_property": ["r²SCAN relaxation in a fixed cell, 5 runs (11 atoms, 200 k-points): from 12 s (1 step) to 22 s (4 steps) on 16 vCPUs, summing to 81 s.", "r²SCAN single point with band energies, 3 runs (11 atoms, 5×5×5 k-mesh, bands at 33 k-points): 23 to 24 s each on 4 vCPUs (AMD EPYC), summing to 71 s.", "Together these used 26 vCPU-minutes."]}}